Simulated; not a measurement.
{"formula": "Ca2NpTaN5", "space_group": "Cmc2_1", "property": "electric field gradients and quadrupole couplings", "method": {"name": "r²SCAN", "program": "dft", "known_error": "In our tests on 74 crystals, none a known magnet or with a U, 83 quadrupole couplings lay typically 10% from the measured ones, but small ones can be far off, and in four salts with nearly degenerate d orbitals Fe's Mössbauer splittings were mostly 1.6 to 3 times too large."}, "notes": ["The gradients are for atoms at rest. Vzz is the tensor's principal value of largest size. A coupling is the size of eQVzz/h, for the isotope's tabulated quadrupole moment Q (Stone, IAEA, INDC(NDS)-0833, 2021). A site's number counts its element's sites in the structure's order.", "Spin–orbit coupling is left out, which can move the gradients at and beside Np and Ta. In our tests it moved some heavy elements' by next to nothing, and Bi's in Bi₂Se₃ by over half.", "The gradients are those of the magnetic state, whose order, uneven filling of the orbitals or slight distortion can give a site a gradient or an asymmetry that the structure's symmetry forbids. Where it makes a site's atoms differ, the largest is given. An NQR line leaves out the hyperfine field of that order, which would split it.", "The remaining notes are on the crystal's structure and ground state.", "A partly filled 5f shell has several states in r²SCAN, and a calculation can end in one that is up to 0.1 eV per atom above the lowest, with another gap and another ranking of the magnetic orders.", "The ground state's moments on neptunium are the spins alone, without the orbital moments that spin–orbit coupling brings. The real moments on neptunium, and their order, may be quite different, or they may vanish.", "r²SCAN puts the filled 5f levels of neptunium too high and the empty ones too low, so the real gap may be much wider than r²SCAN's.", "With spin–orbit coupling a gap in r²SCAN is usually too narrow, so it needn't be nearer the real one than the gap without.", "r²SCAN can choose the wrong magnetic order, or give one to a crystal that really has none."], "caution": "Some of these results are doubtful; see the notes after them.", "values": {"sites": {"Ca1": {"Vzz_1e21_V_per_m2": -2.74, "asymmetry": 1.0, "isotope": "43Ca", "quadrupole_coupling_size_MHz": 2.71, "highest_NQR_line_MHz": 0.518}, "Ca2": {"Vzz_1e21_V_per_m2": -2.75, "asymmetry": 0.42, "isotope": "43Ca", "quadrupole_coupling_size_MHz": 2.71, "highest_NQR_line_MHz": 0.571}, "Np": {"Vzz_1e21_V_per_m2": null}, "Ta": {"Vzz_1e21_V_per_m2": 7.66, "asymmetry": 0.59, "isotope": "181Ta", "quadrupole_coupling_size_MHz": 587, "highest_NQR_line_MHz": 121}, "N1": {"Vzz_1e21_V_per_m2": -1.85, "asymmetry": 0.85, "Vzz_axis": "along a", "isotope": "14N", "quadrupole_coupling_size_MHz": 0.912, "highest_NQR_line_MHz": 0.877}, "N2": {"Vzz_1e21_V_per_m2": -0.46, "asymmetry": 0.76, "Vzz_axis": "along b", "isotope": "14N", "quadrupole_coupling_size_MHz": 0.229, "highest_NQR_line_MHz": 0.215}, "N3": {"Vzz_1e21_V_per_m2": 0.69, "asymmetry": 0.62, "Vzz_axis": "towards a neighbouring Ta", "isotope": "14N", "quadrupole_coupling_size_MHz": 0.342, "highest_NQR_line_MHz": 0.309}, "N4": {"Vzz_1e21_V_per_m2": -2.07, "asymmetry": 0.15, "Vzz_axis": "along its bonds to Np and Ta", "isotope": "14N", "quadrupole_coupling_size_MHz": 1.02, "highest_NQR_line_MHz": 0.808}, "N5": {"Vzz_1e21_V_per_m2": -2.89, "asymmetry": 0.13, "Vzz_axis": "towards a neighbouring Ta", "isotope": "14N", "quadrupole_coupling_size_MHz": 1.43, "highest_NQR_line_MHz": 1.12}}}, "structure": {"cell": {"a": 3.45, "b": 13.41, "c": 11.273}, "sites": [["Ca", "4a", 0, 0.082, 0], ["Ca", "4a", 0, 0.1466, 0.3703], ["Np", "4a", 0, 0.2246, 0.6404], ["Ta", "4a", 0, 0.4758, 0.2249], ["N", "4a", 0, 0.0599, 0.6446], ["N", "4a", 0, 0.2672, 0.0209], ["N", "4a", 0, 0.3004, 0.2498], ["N", "4a", 0, 0.383, 0.6692], ["N", "4a", 0, 0.4962, 0.8874]], "relaxed_in": "r²SCAN", "starting_structure": "a calculated one from the Alexandria database"}, "ground_state": {"method": "r²SCAN", "program": "dft", "energy_above_hull_meV_per_atom": 58, "magnetic_order": "antiferromagnetic"}, "notes_on_the_results": {"notes": ["In 10²¹ V/m², Vzz comes out as +68.9 (asymmetry 0.52) at Np. That isn't given as a value, since the f shell may be partly filled, and this calculation can't be relied on for which of its orbitals are filled.", "By Löwdin's projections, N1's p orbital along the axis of Vzz holds 1.41 electrons, and the two across it 1.36 each on average; N4's p orbital along the axis of Vzz holds 1.36 electrons, and the two across it 1.38 each on average; N5's p orbital along the axis of Vzz holds 1.43 electrons, and the two across it 1.39 each on average. These counts move charge from anions to cations, so they compare only between sites with like neighbours, and to about 0.03 electron. In our tests an imbalance of under 0.2 electron followed the gradient poorly.", "Where the asymmetry is near 1, Vzz's sign and axis say little.", "The remaining notes are on the crystal's structure and ground state.", "The ground state's band edges weren't searched for again with spin–orbit coupling, so its gap with that may be too wide."]}, "run_times": {"this_property": ["r²SCAN single point with electric field gradients (36 atoms, 96 k-points, spin-polarised): 1.7 min on 16 vCPUs (Intel Xeon).", "r²SCAN single point (36 atoms, 96 k-points, spin-polarised): 2.9 min on 16 vCPUs (Intel Xeon).", "Together these used 73 vCPU-minutes."]}}